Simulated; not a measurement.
{"formula": "Rb3TaTeSe3", "space_group": "R3m", "property": "electric field gradients and quadrupole couplings", "method": {"name": "r²SCAN+rVV10", "program": "dft", "known_error": "In our tests on 74 crystals, 83 quadrupole couplings of various elements lay typically 10% from the measured ones, and within 25% four times in five, though small ones can be far off."}, "notes": ["The gradients are for atoms at rest. Vzz is the tensor's principal value of largest size. A coupling is the size of eQVzz/h, for the isotope's tabulated quadrupole moment Q (Stone, IAEA, INDC(NDS)-0833, 2021).", "Spin–orbit coupling is left out, which can move the gradients at and beside Ta and Te. In our tests it moved some heavy elements' by next to nothing, and Bi's in Bi₂Se₃ by over half.", "The remaining notes are on the crystal's structure and ground state.", "The gap in r²SCAN+rVV10 is typically 20 to 30% too narrow, by our tests.", "With spin–orbit coupling a gap in r²SCAN+rVV10 is usually too narrow, so it needn't be nearer the real one than the gap without."], "values": {"sites": {"Rb": {"Vzz_1e21_V_per_m2": -4.65, "asymmetry": 0.19, "Vzz_axis": "at 26° to its shortest bond (to Se)", "isotope": "87Rb", "quadrupole_coupling_size_MHz": 15.0, "highest_NQR_line_MHz": 7.55}, "Ta": {"Vzz_1e21_V_per_m2": 3.46, "asymmetry": 0.0, "isotope": "181Ta", "quadrupole_coupling_size_MHz": 266, "highest_NQR_line_MHz": 56.9}, "Te": {"Vzz_1e21_V_per_m2": 11.6, "asymmetry": 0.0}, "Se": {"Vzz_1e21_V_per_m2": 3.23, "asymmetry": 0.18}}}, "structure": {"cell": {"a": 11.108, "c": 8.18}, "sites": [["Rb", "9b", 0.1471, 0.8529, 0], ["Ta", "3a", 0, 0, 0.6173], ["Te", "3a", 0, 0, 0.2903], ["Se", "9b", 0.217, 0.783, 0.3864]], "relaxed_in": "r²SCAN+rVV10", "starting_structure": "a calculated one from the Open Quantum Materials Database"}, "ground_state": {"method": "r²SCAN+rVV10", "program": "dft", "energy_above_hull_meV_per_atom": 32, "magnetic_order": "none"}, "run_times": {"this_property": ["r²SCAN+rVV10 single point with electric field gradients (8 atoms, 175 k-points): 48 s on 4 vCPUs (Intel Xeon)."]}}